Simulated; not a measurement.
{"formula": "CdSiO3", "space_group": "P2_1/c", "property": "relaxed structure and ground state", "method": {"name": "optB88-vdW", "program": "VASP 6.6.1", "in_general": "The crystal is relaxed with density functional theory in VASP, a plane-wave PAW code, using optB88-vdW, a nonlocal van der Waals functional, with spin. DFT starts from a learned potential's guess (PET-MAD or PET-OMat) where that lies near the starting structure, and from the starting structure too where the guess goes far. A few collinear magnetic orders are tried wherever a moment survives, and the relaxation keeps the starting symmetry unless such an order lowers it. All this is at 0 K, for perfectly ordered crystals, without zero-point energy, spin–orbit coupling or a Hubbard U. VASP gives the energies, forces and stresses, and our own optimiser moves the atoms and the cell, with the stress corrected for the finite cutoff."}, "structure": {"cell": {"a": 7.011, "b": 7.329, "c": 15.176, "beta": 94.69}, "sites": [["Cd", "4e", 0.0096, 0.1236, 0.2477], ["Cd", "4e", 0.2491, 0.6274, 0.5982], ["Cd", "4e", 0.2535, 0.1193, 0.6019], ["Si", "4e", 0.2395, 0.1631, 0.9102], ["Si", "4e", 0.2404, 0.589, 0.9102], ["Si", "4e", 0.4549, 0.6228, 0.3009], ["O", "4e", 0.0431, 0.1263, 0.8461], ["O", "4e", 0.0427, 0.6278, 0.8482], ["O", "4e", 0.2241, 0.1215, 0.0135], ["O", "4e", 0.2297, 0.6291, 0.0146], ["O", "4e", 0.3038, 0.1237, 0.401], ["O", "4e", 0.3054, 0.623, 0.2133], ["O", "4e", 0.3154, 0.1243, 0.2047], ["O", "4e", 0.4165, 0.6984, 0.8662], ["O", "4e", 0.4171, 0.0554, 0.866]], "relaxed_in": "optB88-vdW", "starting_structure": "a measured one from the Crystallography Open Database", "before_relaxation": {"space_group": "P2_1/c", "cell": {"a": 6.946, "b": 7.256, "c": 15.07, "beta": 94.79}, "sites": [["Cd", "4e", 0.0123, 0.1239, 0.2485], ["Cd", "4e", 0.2496, 0.6279, 0.5987], ["Cd", "4e", 0.2537, 0.1199, 0.6015], ["Si", "4e", 0.2385, 0.1612, 0.9101], ["Si", "4e", 0.2394, 0.5902, 0.9106], ["Si", "4e", 0.4539, 0.6233, 0.3014], ["O", "4e", 0.0431, 0.1232, 0.8463], ["O", "4e", 0.0428, 0.6305, 0.8491], ["O", "4e", 0.2259, 0.1201, 0.0132], ["O", "4e", 0.2314, 0.6289, 0.0148], ["O", "4e", 0.2977, 0.1239, 0.4004], ["O", "4e", 0.3046, 0.6241, 0.2141], ["O", "4e", 0.3173, 0.1255, 0.2045], ["O", "4e", 0.4158, 0.6982, 0.8667], ["O", "4e", 0.4167, 0.0551, 0.8659]]}}, "values": {"volume_Å3_per_atom": 12.95, "density_g_per_cm3": 4.83, "formation_energy_eV_per_atom": -2.298, "band_gap_eV": 2.65, "least_direct_gap_eV": 2.7, "magnetic_order": "none"}, "measured": ["Measured at an unlisted temperature: a = 6.946 Å, b = 7.256 Å, c = 15.070 Å and β = 94.79° (Weil, Acta Crystallographica E, 2005; COD 2206022). The relaxed volume is 2.7% larger. In the measured cell, the relaxed fractional coordinates put every atom within 0.05 Å of its measured place."], "notes_on_the_results": {"notes": ["Relaxed CdSiO₃: space group P2_1/c, 60 atoms in the primitive cell, 12.95 Å³ per atom, 4.83 g/cm³", "Neighbours: Cd1, Cd2 and Cd3 have 6 O at 2.19 to 2.54 Å [CdO₆ octahedron, uneven bonds, angles 64 to 110°; more O from 2.98 Å]. Si1, Si2 and Si3 have 4 O at 1.61 to 1.68 Å [SiO₄ tetrahedron, angles 101 to 122°]. O1, O2, O6 and O7 have 1 Si at 1.62 to 1.64 Å and 3 Cd at 2.27 to 2.54 Å. O3 and O4 have 1 Si at 1.61 to 1.62 Å and 2 Cd at 2.19 to 2.33 Å. O5 has 2 Si at 1.63 and 1.64 Å (146° apart). O8 and O9 have 2 Si at 1.66 to 1.68 Å (140 to 141° apart) and 1 Cd at 2.40 to 2.42 Å. The shortest Cd–Si distance is 3.07 Å, Si–Si 3.12 Å and Cd–Cd 3.46 Å.", "Formation energy: −2.298 eV per atom, from hcp Cd (space group P6_3/mmc), Si (space group Fd-3m) and O₂ molecules.", "Magnetism: no moments survive from a start with parallel spins.", "Band gap (optB88-vdW): 2.65 eV, indirect, from a point near k = (0.46, 0, 0.33) to Γ. The least direct gap is 2.70 eV, at Γ. Here k is in the reciprocal axes of the conventional cell."]}, "run_times": {"this_calculation": ["The learned potential PET-MAD, first guess at the structure, which DFT may not use (60 atoms): 13 s on 4 vCPUs (Intel Xeon).", "VASP, optB88-vdW single point, 2 runs (60 atoms): 6.4 min (8 k-points, spin-polarised, light settings) and 12 min (24 k-points) on 32 vCPUs (Intel Xeon).", "The learned potential PET-OMat, finite-difference Hessian to precondition DFT's relaxation (60 atoms): 16 s on 4 vCPUs (Intel Xeon).", "VASP, optB88-vdW relaxation (60 atoms, 8 k-points, 3 steps): 15 min on 32 vCPUs (Intel Xeon).", "VASP, optB88-vdW single point with band energies (60 atoms, 18 k-points, bands at 81 k-points): 41 min on 32 vCPUs (Intel Xeon).", "Together these used 39 vCPU-hours."]}}